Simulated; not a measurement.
{"material": "amorphous Hf₀.₇Mg₀.₃O₁.₇ on monolayer WSe₂", "family": "amorphous insulators on monolayer channels", "design": {"channel": "WSe2", "host": "Hf", "guest": "Mg", "share": 0.3, "nitrogen": 0}, "what": "one periodic stack of amorphous Hf₀.₇Mg₀.₃O₁.₇ and monolayer WSe₂, with two interfaces", "formula": "Hf33Mg14W12H8O84Se24", "method": "A stack is periodic, with one perfect trigonal prismatic sheet of 12 formula units between the two faces of a film of the insulator. The film was melted and quenched alone by the learned potential PET-MAD, with every mass set to 25 u, and four hydrogens on each face, which extra anions balance (two H₂O in an oxide). Restraints kept it within 21 Å, the anions apart, and each hydrogen on an anion near its face. That potential, with D3's dispersion, laid the sheet on the film and set the stack's height. Then r²SCAN+rVV10 relaxed its atoms for up to about eight steps at Γ, and r²SCAN at one other k-point lined up the sheet and the film's middle by the potentials at their atoms. The insulator's edges are medians over 6 cells of the glass alone, which PET-MAD quenched and r²SCAN relaxed. They are from PBE0 with 1/ε∞ of exact exchange, in one snapshot of PET-MAD's zero-point and 300 K vibrations. The sheet is cut from the 2H crystal, as r²SCAN+rVV10 relaxes that. Its edges are the free sheet's in HSE06, each moved as spin–orbit coupling moves r²SCAN's. The code is our DFT code, but for the crystal, the spin–orbit shifts and the glass's ε∞, which are VASP's.", "check_against_measurements": {"summary": "This method failed its check, against 20 barriers for holes by photoemission on MoS₂ and WS₂ of one or more layers. A change of insulator was 1.31 eV off (root mean square), where 0.5 was allowed and predicting no change gives 1.28. The values were 1.0 eV off, and the worst, one each of TiO₂ and ZnO, 2.5 eV. Three changes of channel on silica were 0.95 eV off, against 0.57. Six conduction edges by internal photoemission were from 0.4 eV too low to 1.4 eV too high. These figures are from before hydrogen was tethered to the anions in the melt. The channel's gap, which the barrier for electrons subtracts, is unchecked, as are the density, the permittivity and the bonds.", "properties": {}}, "caveats": ["The barriers rest on the dipoles of the film's faces, which the potential and the assumed amount of hydrogen set, and the standard errors leave that out. The potential feels no long-range field, and nothing keeps a film unpolarised. So a stack's barriers are for the film's middle, between faces whose own can differ by 2 eV. An insulator that is grown on a sheet may meet it quite differently, and its screening of the sheet's gap isn't included.", "A stack has a gap if r²SCAN gives it over 0.3 eV at its one k-point. The others are averaged in, and the mean is unsound if they are the majority.", "By our own rule, a cell is partly crystallised if its cations' strongest Bragg peak is over half a perfect crystal's. Glassy ones have 0.15 to 0.4 of it, and some lie between.", "The hybrid's gaps of these glasses can miss those of real films by about 2 eV either way. Silica's is 9.9 eV against a measured 8.9 (Afanas'ev and Stesmans, 2000).", "The quick quench leaves defects in some films, such as molecules of water, or silicon with under four anions."], "this_stack": {"electron_barrier_ev": 2.725, "hole_barrier_ev": 1.598, "r2scan_gap_at_one_k_point_ev": 2.239}, "mean_of_all_stacks": {"electron_barrier_ev": 1.982, "hole_barrier_ev": 2.342, "percent_with_a_gap": 100.0}, "partly_crystallised": false, "strongest_bragg_peak_of_the_cations": 0.215, "closest_pair_across_without_hydrogen": {"atoms": "Se–Mg", "angstrom": 2.83}, "hydrogens_on_no_anion": 0, "oxygens_with_two_or_more_hydrogens": 1, "quench_ps": 14.7, "structure_from_learned_potential": {"lattice_angstrom": [[11.424, 0.0, 0.0], [-5.712, 9.894, 0.0], [0.0, 0.0, 23.728]], "sites_fractional": [["W", 0.1985, 0.684, 0.0508], ["Se", 0.865, 0.352, 0.9801], ["Se", 0.8645, 0.3508, 0.1205], ["W", 0.3636, 0.016, 0.0511], ["Se", 0.0327, 0.685, 0.9803], ["Se", 0.0317, 0.6836, 0.1208], ["W", 0.1959, 0.1822, 0.0522], ["Se", 0.8651, 0.8513, 0.9811], ["Se", 0.8654, 0.8511, 0.1209], ["W", 0.3649, 0.5173, 0.0524], ["Se", 0.0301, 0.1823, 0.9816], ["Se", 0.0297, 0.1841, 0.1216], ["W", 0.5316, 0.8527, 0.0518], ["Se", 0.2001, 0.5162, 0.9809], ["Se", 0.1966, 0.5167, 0.1212], ["W", 0.5316, 0.3503, 0.0513], ["Se", 0.198, 0.0183, 0.9812], ["Se", 0.1976, 0.0161, 0.1217], ["W", 0.699, 0.685, 0.0513], ["Se", 0.3631, 0.3484, 0.9833], ["Se", 0.3649, 0.3499, 0.122], ["W", 0.8636, 0.0175, 0.0513], ["Se", 0.5313, 0.686, 0.9832], ["Se", 0.5322, 0.6852, 0.1217], ["W", 0.6985, 0.1836, 0.05], ["Se", 0.3654, 0.8508, 0.981], ["Se", 0.3636, 0.8501, 0.1216], ["W", 0.8664, 0.5185, 0.0503], ["Se", 0.5299, 0.1831, 0.9807], ["Se", 0.5327, 0.1832, 0.1196], ["W", 0.0321, 0.8507, 0.051], ["Se", 0.6975, 0.5172, 0.981], ["Se", 0.7001, 0.5174, 0.1199], ["W", 0.031, 0.35, 0.0505], ["Se", 0.6976, 0.0167, 0.9803], ["Se", 0.6983, 0.0189, 0.1215], ["O", 0.1911, 0.8283, 0.7597], ["Hf", 0.643, 0.6712, 0.3103], ["O", 0.3464, 0.9693, 0.396], ["O", 0.0047, 0.63, 0.6938], ["O", 0.0896, 0.6753, 0.5838], ["Hf", 0.2871, 0.533, 0.3621], ["Hf", 0.7872, 0.1276, 0.7863], ["O", 0.8542, 0.2274, 0.8536], ["O", 0.6567, 0.446, 0.4376], ["O", 0.3864, 0.1657, 0.6082], ["O", 0.8296, 0.1806, 0.3498], ["Mg", 0.8641, 0.3952, 0.8577], ["O", 0.4326, 0.629, 0.3085], ["O", 0.3257, 0.2368, 0.3237], ["O", 0.7326, 0.6666, 0.7888], ["Hf", 0.4863, 0.1786, 0.5315], ["O", 0.8688, 0.1142, 0.7081], ["O", 0.6332, 0.2373, 0.6609], ["Mg", 0.8744, 0.3647, 0.5291], ["O", 0.4487, 0.1831, 0.2481], ["O", 0.1361, 0.3373, 0.335], ["O", 0.3558, 0.436, 0.4144], ["O", 0.2947, 0.0454, 0.5105], ["Hf", 0.4329, 0.5741, 0.6029], ["O", 0.6681, 0.3452, 0.5472], ["O", 0.8466, 0.2476, 0.4594], ["O", 0.7954, 0.1528, 0.5683], ["O", 0.7967, 0.6797, 0.4768], ["Hf", 0.6797, 0.1923, 0.4015], ["O", 0.593, 0.9906, 0.3789], ["O", 0.0562, 0.7484, 0.4093], ["Hf", 0.8177, 0.2218, 0.6551], ["Hf", 0.5691, 0.8356, 0.7018], ["Hf", 0.6903, 0.7949, 0.4739], ["Mg", 0.2875, 0.4657, 0.7345], ["O", 0.6531, 0.7641, 0.3907], ["O", 0.9973, 0.88, 0.8478], ["Hf", 0.6271, 0.5803, 0.7062], ["O", 0.8238, 0.7786, 0.2567], ["O", 0.8149, 0.3015, 0.738], ["O", 0.8188, 0.676, 0.3485], ["O", 0.1453, 0.1343, 0.6417], ["O", 0.1826, 0.5591, 0.7154], ["Mg", 0.8843, 0.5091, 0.7534], ["Mg", 0.9631, 0.8471, 0.3181], ["O", 0.2742, 0.6167, 0.6033], ["Mg", 0.3349, 0.2492, 0.6867], ["O", 0.3515, 0.8199, 0.8339], ["O", 0.5513, 0.4749, 0.341], ["Hf", 0.6389, 0.5039, 0.5187], ["O", 0.3841, 0.9145, 0.2839], ["O", 0.3084, 0.4218, 0.5487], ["Hf", 0.1681, 0.0232, 0.5757], ["O", 0.24, 0.1604, 0.4267], ["O", 0.2528, 0.9144, 0.6364], ["Hf", 0.8481, 0.5785, 0.4097], ["O", 0.7335, 0.7923, 0.6961], ["Hf", 0.1545, 0.6486, 0.4373], ["O", 0.5646, 0.5079, 0.6284], ["O", 0.0087, 0.5533, 0.8185], ["Hf", 0.085, 0.826, 0.6856], ["O", 0.0098, 0.9263, 0.7302], ["O", 0.5879, 0.1144, 0.7888], ["O", 0.4107, 0.1335, 0.7228], ["O", 0.1961, 0.2587, 0.8762], ["O", 0.0509, 0.8956, 0.5054], ["Mg", 0.7254, 0.4298, 0.6244], ["O", 0.4728, 0.9903, 0.5725], ["Hf", 0.4667, 0.3397, 0.4016], ["O", 0.0354, 0.3307, 0.652], ["O", 0.8209, 0.9842, 0.4391], ["Mg", 0.4507, 0.9065, 0.4441], ["Hf", 0.1921, 0.6482, 0.7875], ["Hf", 0.3587, 0.0642, 0.3236], ["O", 0.2027, 0.2394, 0.7514], ["O", 0.1608, 0.4679, 0.4463], ["O", 0.9389, 0.0568, 0.8043], ["Hf", 0.1331, 0.1617, 0.3569], ["Hf", 0.6356, 0.9522, 0.5696], ["Hf", 0.9593, 0.7111, 0.542], ["O", 0.0455, 0.2088, 0.4281], ["O", 0.5643, 0.1174, 0.4701], ["O", 0.8341, 0.4018, 0.3825], ["Hf", 0.375, 0.9878, 0.786], ["O", 0.7887, 0.5938, 0.5783], ["Hf", 0.1882, 0.948, 0.4396], ["Hf", 0.1522, 0.297, 0.601], ["O", 0.6737, 0.9112, 0.7775], ["Mg", 0.2873, 0.7924, 0.5697], ["O", 0.1103, 0.1494, 0.5344], ["O", 0.4302, 0.8972, 0.7147], ["Hf", 0.1451, 0.1264, 0.8207], ["O", 0.7197, 0.405, 0.8163], ["O", 0.951, 0.0145, 0.3309], ["O", 0.2761, 0.5411, 0.8125], ["O", 0.5553, 0.8563, 0.4958], ["O", 0.5084, 0.402, 0.7526], ["O", 0.4487, 0.3231, 0.4936], ["O", 0.4984, 0.5161, 0.8758], ["Mg", 0.6148, 0.4942, 0.8252], ["Mg", 0.4733, 0.8228, 0.3269], ["Hf", 0.0854, 0.5392, 0.6409], ["O", 0.471, 0.6302, 0.7098], ["O", 0.6417, 0.0204, 0.6549], ["Hf", 0.8278, 0.8617, 0.7704], ["Mg", 0.4767, 0.3621, 0.2728], ["Hf", 0.9133, 0.1244, 0.5022], ["O", 0.6547, 0.8607, 0.2927], ["O", 0.155, 0.9802, 0.3419], ["O", 0.5765, 0.5394, 0.2375], ["Hf", 0.2198, 0.3291, 0.4765], ["O", 0.5304, 0.2157, 0.3635], ["O", 0.0451, 0.3209, 0.5345], ["Hf", 0.4598, 0.045, 0.6543], ["Hf", 0.6165, 0.29, 0.7459], ["O", 0.9593, 0.5567, 0.4842], ["Hf", 0.7644, 0.9774, 0.3564], ["O", 0.3075, 0.4041, 0.6565], ["O", 0.558, 0.6244, 0.526], ["O", 0.2803, 0.0625, 0.8283], ["O", 0.3441, 0.7201, 0.3968], ["O", 0.2599, 0.8069, 0.487], ["O", 0.5468, 0.7819, 0.6162], ["Mg", 0.3046, 0.4463, 0.8706], ["O", 0.1042, 0.5425, 0.3586], ["O", 0.7962, 0.9335, 0.5411], ["Mg", 0.0351, 0.1128, 0.7084], ["O", 0.8876, 0.41, 0.6138], ["Hf", 0.9858, 0.3456, 0.3874], ["O", 0.0098, 0.8537, 0.6109], ["O", 0.7363, 0.4829, 0.7042], ["H", 0.3872, 0.9094, 0.2435], ["H", 0.498, 0.1658, 0.2197], ["H", 0.8154, 0.8445, 0.2346], ["H", 0.6399, 0.5697, 0.2069], ["H", 0.9672, 0.8601, 0.8868], ["H", 0.0528, 0.8394, 0.8399], ["H", 0.544, 0.6001, 0.896], ["H", 0.4224, 0.8105, 0.851]]}, "structure_after_r2scan": {"lattice_angstrom": [[11.424, 0.0, 0.0], [-5.712, 9.894, 0.0], [0.0, 0.0, 23.728]], "sites_fractional": [["W", 0.1996, 0.7357, 0.0479], ["Se", 0.8674, 0.4023, 0.9774], ["Se", 0.8652, 0.4021, 0.1169], ["W", 0.3655, 0.0694, 0.048], ["Se", 0.0349, 0.7377, 0.9768], ["Se", 0.0327, 0.7353, 0.1182], ["W", 0.1964, 0.2334, 0.0496], ["Se", 0.8667, 0.904, 0.9773], ["Se", 0.8659, 0.9029, 0.1179], ["W", 0.3668, 0.5702, 0.0496], ["Se", 0.033, 0.2346, 0.9776], ["Se", 0.0307, 0.2352, 0.1196], ["W", 0.5332, 0.9026, 0.0484], ["Se", 0.201, 0.5687, 0.9779], ["Se", 0.1988, 0.5691, 0.119], ["W", 0.5339, 0.4028, 0.0476], ["Se", 0.1987, 0.07, 0.9779], ["Se", 0.1989, 0.0674, 0.1194], ["W", 0.6994, 0.7363, 0.0473], ["Se", 0.3624, 0.4003, 0.981], ["Se", 0.3669, 0.4017, 0.1194], ["W", 0.8655, 0.0704, 0.0479], ["Se", 0.5316, 0.7358, 0.978], ["Se", 0.5348, 0.7366, 0.1194], ["W", 0.6981, 0.234, 0.0466], ["Se", 0.3666, 0.9033, 0.9778], ["Se", 0.366, 0.9026, 0.1185], ["W", 0.868, 0.5708, 0.0467], ["Se", 0.531, 0.2352, 0.9765], ["Se", 0.5341, 0.2364, 0.1173], ["W", 0.0334, 0.9025, 0.048], ["Se", 0.7003, 0.5698, 0.9768], ["Se", 0.7025, 0.5705, 0.1163], ["W", 0.0338, 0.4014, 0.048], ["Se", 0.6983, 0.0671, 0.9767], ["Se", 0.6991, 0.0702, 0.1184], ["O", 0.1851, 0.8192, 0.7631], ["Hf", 0.6408, 0.6567, 0.3113], ["O", 0.3439, 0.9548, 0.3978], ["O", 0.0039, 0.6176, 0.6957], ["O", 0.0885, 0.6645, 0.5868], ["Hf", 0.2851, 0.5179, 0.3631], ["Hf", 0.7854, 0.1135, 0.7895], ["O", 0.8495, 0.2121, 0.8578], ["O", 0.6555, 0.4326, 0.4387], ["O", 0.3883, 0.154, 0.6101], ["O", 0.8265, 0.1666, 0.3512], ["Mg", 0.8645, 0.3829, 0.8584], ["O", 0.4301, 0.6137, 0.3092], ["O", 0.3225, 0.221, 0.3242], ["O", 0.7379, 0.6563, 0.7889], ["Hf", 0.4841, 0.1642, 0.5332], ["O", 0.8674, 0.0978, 0.7115], ["O", 0.633, 0.223, 0.6634], ["Mg", 0.872, 0.3496, 0.5309], ["O", 0.4504, 0.1675, 0.2497], ["O", 0.1331, 0.3226, 0.3362], ["O", 0.3518, 0.4196, 0.4154], ["O", 0.2929, 0.0307, 0.5119], ["Hf", 0.4321, 0.5598, 0.6029], ["O", 0.667, 0.3305, 0.5486], ["O", 0.8437, 0.2323, 0.4611], ["O", 0.7941, 0.1378, 0.5708], ["O", 0.7952, 0.6656, 0.4778], ["Hf", 0.6772, 0.1778, 0.4034], ["O", 0.5907, 0.9764, 0.3804], ["O", 0.0545, 0.7332, 0.4106], ["Hf", 0.8164, 0.2062, 0.6576], ["Hf", 0.5671, 0.8212, 0.7043], ["Hf", 0.6889, 0.7808, 0.4751], ["Mg", 0.2848, 0.4534, 0.7344], ["O", 0.6522, 0.7498, 0.3917], ["O", 0.0124, 0.856, 0.8344], ["Hf", 0.6261, 0.5679, 0.7076], ["O", 0.8209, 0.7656, 0.2563], ["O", 0.8142, 0.2871, 0.7408], ["O", 0.817, 0.6615, 0.3492], ["O", 0.1471, 0.1224, 0.6422], ["O", 0.1831, 0.5496, 0.7158], ["Mg", 0.8821, 0.4978, 0.7551], ["Mg", 0.9603, 0.8337, 0.3183], ["O", 0.2701, 0.5984, 0.6038], ["Mg", 0.3354, 0.2359, 0.6864], ["O", 0.3509, 0.8062, 0.8351], ["O", 0.5486, 0.4611, 0.3429], ["Hf", 0.6379, 0.4894, 0.52], ["O", 0.3831, 0.9009, 0.2857], ["O", 0.3071, 0.4073, 0.5496], ["Hf", 0.1661, 0.0093, 0.5765], ["O", 0.2382, 0.1461, 0.4278], ["O", 0.2518, 0.9043, 0.6381], ["Hf", 0.8471, 0.5651, 0.4107], ["O", 0.7309, 0.7795, 0.697], ["Hf", 0.1538, 0.6348, 0.4383], ["O", 0.563, 0.4944, 0.6299], ["O", 0.0086, 0.5404, 0.8195], ["Hf", 0.0828, 0.8124, 0.6852], ["O", 0.0093, 0.9158, 0.7281], ["O", 0.5875, 0.1009, 0.7912], ["O", 0.4102, 0.1203, 0.7247], ["O", 0.2032, 0.2486, 0.8775], ["O", 0.0487, 0.8816, 0.506], ["Mg", 0.7239, 0.415, 0.6259], ["O", 0.4722, 0.9769, 0.5746], ["Hf", 0.4656, 0.3261, 0.4035], ["O", 0.0338, 0.3142, 0.6545], ["O", 0.8186, 0.9696, 0.4404], ["Mg", 0.4488, 0.8917, 0.4456], ["Hf", 0.1905, 0.6366, 0.788], ["Hf", 0.3552, 0.0491, 0.3255], ["O", 0.2029, 0.2257, 0.753], ["O", 0.1585, 0.4541, 0.4475], ["O", 0.9401, 0.0415, 0.8087], ["Hf", 0.1306, 0.148, 0.3582], ["Hf", 0.634, 0.9368, 0.5717], ["Hf", 0.9577, 0.6968, 0.5427], ["O", 0.0431, 0.1942, 0.4295], ["O", 0.5616, 0.1024, 0.4718], ["O", 0.8316, 0.3875, 0.3841], ["Hf", 0.3753, 0.9762, 0.7882], ["O", 0.7883, 0.579, 0.5794], ["Hf", 0.1854, 0.9348, 0.4406], ["Hf", 0.151, 0.2843, 0.602], ["O", 0.6731, 0.8976, 0.78], ["Mg", 0.2861, 0.7772, 0.5708], ["O", 0.1079, 0.1359, 0.5355], ["O", 0.4257, 0.8817, 0.7169], ["Hf", 0.1465, 0.1135, 0.8224], ["O", 0.7195, 0.3928, 0.8186], ["O", 0.9486, 0.0012, 0.3318], ["O", 0.274, 0.5292, 0.8129], ["O", 0.5538, 0.8419, 0.4979], ["O", 0.5099, 0.3908, 0.7558], ["O", 0.4477, 0.3089, 0.4951], ["O", 0.5097, 0.5311, 0.874], ["Mg", 0.6207, 0.4876, 0.8273], ["Mg", 0.4709, 0.8079, 0.3282], ["Hf", 0.0832, 0.525, 0.642], ["O", 0.4705, 0.6164, 0.7135], ["O", 0.6403, 0.0052, 0.6575], ["Hf", 0.8306, 0.8515, 0.7705], ["Mg", 0.4776, 0.3464, 0.2752], ["Hf", 0.9112, 0.1099, 0.5036], ["O", 0.6525, 0.8462, 0.2941], ["O", 0.1513, 0.9652, 0.3441], ["O", 0.5762, 0.5223, 0.2383], ["Hf", 0.2168, 0.3158, 0.4778], ["O", 0.5269, 0.2007, 0.3654], ["O", 0.0432, 0.3075, 0.5358], ["Hf", 0.4594, 0.0313, 0.6562], ["Hf", 0.615, 0.2771, 0.748], ["O", 0.9581, 0.5428, 0.486], ["Hf", 0.762, 0.9635, 0.3578], ["O", 0.3067, 0.3915, 0.6575], ["O", 0.5568, 0.6101, 0.5273], ["O", 0.2857, 0.0544, 0.8311], ["O", 0.3433, 0.7053, 0.3979], ["O", 0.2591, 0.7917, 0.4887], ["O", 0.5414, 0.7664, 0.6184], ["Mg", 0.3144, 0.4345, 0.8664], ["O", 0.1025, 0.5279, 0.3598], ["O", 0.794, 0.9184, 0.5426], ["Mg", 0.0372, 0.1032, 0.7085], ["O", 0.8862, 0.3948, 0.6161], ["Hf", 0.9829, 0.3313, 0.3886], ["O", 0.0074, 0.8405, 0.6111], ["O", 0.7341, 0.4688, 0.7055], ["H", 0.3879, 0.899, 0.2453], ["H", 0.5128, 0.1528, 0.2281], ["H", 0.8111, 0.8346, 0.2371], ["H", 0.6473, 0.5571, 0.2108], ["H", 0.9998, 0.8102, 0.8701], ["H", 0.0754, 0.8378, 0.8118], ["H", 0.5477, 0.6276, 0.872], ["H", 0.4246, 0.7948, 0.848]]}, "definitions": "The barrier for holes is the channel's valence edge less the insulator's, and that for electrons is the insulator's conduction edge less the channel's. By our own rule, the glass's valence edge passes over one filled level for every 20 anions, which in oxides usually puts it 0.2 to 0.7 eV under the highest, and with nitrogen can put it further. Its conduction edge passes over up to as many empty levels that are spread over fewer than ten atoms.", "run_times": ["r²SCAN and HSE06 on the channel in our DFT code, 2 runs (3 to 12 atoms): 24 to 45 s each on 16 vCPUs (AMD EPYC, Intel Xeon).", "melt, quench and vibrations of the glass with PET-MAD, 6 runs (108 atoms): 838 to 2,374 s each on 4 vCPUs (AMD EPYC, Intel Xeon).", "r²SCAN relaxation of the glass in our DFT code, 6 runs (108 atoms): 96 to 877 s each on 16 vCPUs (AMD EPYC).", "levels of the glass in our DFT code, once with HSE06 and twice with dielectric-dependent PBE0, 6 runs (108 atoms): 447 to 866 s each on 16 vCPUs (AMD EPYC).", "melt and quench of the film with PET-MAD, 16 runs (139 atoms): 1,595 to 2,445 s each on 4 vCPUs (AMD EPYC).", "relaxation of the sheet on the film with PET-MAD and D3, 16 runs (175 atoms): 423 to 785 s each on 4 vCPUs (AMD EPYC).", "r²SCAN+rVV10 relaxation of the stack in our DFT code, 16 runs (175 atoms): 116 to 274 s each on 16 vCPUs (AMD EPYC, Intel Xeon)."]}